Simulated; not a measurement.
{"material": "RuO₂ on InP(001)", "family": "semiconductors under one contact", "design": {"semiconductor": "InP", "face": "(001)", "contact": "RuO2"}, "name": "RuO₂ on InP(001)", "semiconductor": "InP", "semiconductor_face": "(001)", "contact": "RuO2", "contact_structure": "rutile type", "contact_space_group": "P4_2/mnm", "spin": "none, so any magnetic order is left out", "terminating_element": null, "segregated_element": null, "method": "Periodic cells of alternating semiconductor and contact, each with two interfaces and its own orientation of the contact, which takes the strain. The learned potential PET-MAD chose each cell's endings and arrangement. Our DFT code then relaxed all but the semiconductor's middle in r²SCAN (PAW, 480 eV). A barrier joins r²SCAN's Fermi level to the bulk's HSE06 band edges through the electrostatic potential in that middle, with spin–orbit coupling in the valence edge. It and the interface energy are means of the cell's two interfaces. The interface energy is against the bulk semiconductor and the strained contact, whose strain energy is the learned potential's, at the chemical potentials given, which are in the middle of any range that is left free, and against the pure element for any added atoms. That with no reservoir has each cell at the potentials that favour it least, of those that the two crystals allow. A relaxation has settled once its forces are under 0.12 eV/Å and the next step promises under 0.03 eV, or once they are under 0.35 eV/Å and two steps have gained under 0.03 eV.", "check_against_measurements": {"summary": "The calculated electron barriers were compared with 84 published values, for cleanly laid metals and a few silicides on 16 semiconductors, and their difference between two semiconductors under one contact was 0.42 eV off (root mean square), or 0.38 eV without two partly finished cases. Diamond, SiC, GaN and ZnO were then set aside, as their barriers had been 0.6 to 1.2 eV off in separate checks of changing the contact, and on the other eleven it was 0.30 eV off, against 0.58 eV for predicting none, with barriers that were 0.16 eV too low on average, and nearly 0.4 eV on ZnS, ZnTe and CdTe. The difference between two contacts on one III–V crystal was worse than predicting none, and so was that between two nitrides or other such compounds on Si or Ge. On Ge, counting a later comparison, six of the seven contacts that were calculated under 0.35 eV measure 0.49 to 0.60. The ordered alloys, InAs, GaSb, AlSb, AlP, BP, BAs, BeTe, CdSe, the polar faces of CdS, compound contacts on any of these but Si and Ge, hole barriers, interface energies and the effect of changing the face are unchecked.", "properties": {"electron barrier": {"bar": "missed, with an error in a change of 0.42 eV, against a bar of 0.40 and 1.50 for predicting no change, once two partly finished cases are counted", "least_change_taken_as_resolved": "0.45 eV"}}, "failed": {"a barrier's change between two contacts on one III–V crystal": "an error in a change of 0.22 eV, against a bar of 0.40 and 0.17 for predicting no change", "a barrier's change between two nitrides or other such compounds on Si or Ge": "an error in a change of 0.36 eV, against a bar of 0.40 and 0.26 for predicting no change"}}, "notes": ["every interface is clean and at 0 K; the search lets the outer 3 to 4 Å of each crystal mix, which for a reactive metal can take up most or all of the contact, as that may be only 11 Å thick", "the search is short and can miss the lowest arrangement, and the barriers have no image lowering or band bending", "the k-mesh is shifted to leave out the zone's centre, so states at a band's very edge aren't sampled; a negative barrier means that the Fermi level lies in the band, and its size is rough", "VASP supplied the band edges' small steps from the k-mesh to the true extrema, and the spin–orbit shift"], "caution": "Some of these results are doubtful; see the notes after them.", "electron_barrier_eV": -0.05, "hole_barrier_eV": 1.38, "hse06_band_gap_eV": 1.34, "interface_energy_J_per_m2": -2.3, "interface_energy_with_no_reservoir_J_per_m2": -0.83, "values_are": "means over the cells", "cells_without_a_result": 0, "barrier_standard_error_eV": 0.27, "barrier_standard_error_is": "from the difference between a cell's two interfaces", "chemical_potentials_against_the_elements_eV": {"In": -0.38, "P": -0.38, "Ru": -1.77, "O": -0.89}, "cells": [{"contact_face": "(100)", "contact_strains_percent": [-1.1, -5.0], "area_angstrom2": 52.3, "formula": "In24O58P28Ru24", "electron_barrier_eV": 0.01, "hole_barrier_eV": 1.32, "interface_energy_J_per_m2": -2.63, "rough_electron_barriers_at_the_semiconductors_upper_and_lower_faces_from_the_field_in_its_middle_eV": [-0.51, 0.54], "k_mesh": [6, 4, 1], "largest_force_eV_per_angstrom": 0.095, "relaxation_settled": true, "thickest_mixed_layer_angstrom": 1.6, "contact_atoms": 82, "contact_atoms_over_3.6_angstrom_from_the_semiconductors": 50, "structure_from_the_learned_potential": {"lattice_angstrom": [[4.174, 4.174, 0.0], [-8.349, 4.174, 0.0], [4.374, -0.999, 41.036]], "species": ["O", "O", "O", "O", "O", "O", "O", "O", "Ru", "Ru", "Ru", "Ru", "O", "O", "O", "O", "O", "O", "P", "P", "O", "P", "O", "O", "In", "In", "In", "P", "P", "P", "In", "In", "In", "P", "P", "P", "In", "In", "In", "P", "P", "P", "In", "In", "In", "P", "P", "P", "In", "In", "In", "P", "P", "P", "In", "In", "In", "P", "P", "P", "In", "In", "In", "P", "P", "P", "In", "In", "In", "O", "O", "O", "P", "P", "P", "P", "O", "O", "O", "O", "O", "O", "Ru", "Ru", "Ru", "Ru", "O", "O", "O", "O", "O", "O", "O", "O", "Ru", "Ru", "Ru", "Ru", "O", "O", "O", "O", "O", "O", "O", "O", "Ru", "Ru", "Ru", "Ru", "O", "O", "O", "O", "O", "O", "O", "O", "Ru", "Ru", "Ru", "Ru", "O", "O", "O", "O", "O", "O", "O", "O", "Ru", "Ru", "Ru", "Ru"], "cartesian_positions_angstrom": [[-3.032, 2.981, -16.199], [-6.115, 6.09, -16.114], [-0.926, 5.087, -16.112], [-4.113, 8.236, -16.139], [-5.68, 3.528, -15.612], [-0.387, 2.491, -15.618], [1.652, 4.523, -15.556], [-3.528, 5.588, -15.533], [-2.088, 2.077, -14.803], [-3.186, 7.324, -14.777], [-5.248, 5.187, -14.711], [-0.028, 4.149, -14.718], [-2.045, 3.879, -13.652], [-7.065, 4.917, -13.673], [-3.828, 2.108, -13.58], [-4.69, 6.772, -13.36], [-1.126, 1.3, -13.165], [0.701, 3.135, -13.118], [0.323, 1.676, -12.837], [-3.129, 3.224, -12.738], [-4.352, 4.422, -12.732], [-4.296, 5.976, -12.077], [-2.839, 6.251, -11.744], [0.531, 1.397, -11.341], [-2.86, 2.221, -10.325], [-6.146, 6.182, -10.238], [-1.475, 6.222, -10.088], [2.078, 4.24, -9.044], [-2.117, 4.126, -8.798], [-6.222, 4.156, -8.751], [-4.157, 4.204, -7.267], [4.123, 4.21, -7.449], [0.045, 4.105, -7.429], [-4.183, 6.328, -5.896], [0.002, 2.072, -5.908], [-4.165, 2.034, -5.915], [-2.087, 2.087, -4.428], [-2.087, 6.262, -4.428], [-6.262, 6.262, -4.428], [-2.087, 4.174, -2.952], [-6.262, 4.174, -2.952], [2.087, 4.174, -2.952], [4.174, 4.174, -1.476], [0.0, 4.174, -1.476], [-4.174, 4.174, -1.476], [0.0, 2.087, 0.0], [-4.174, 2.087, 0.0], [-4.174, 6.262, 0.0], [-2.087, 6.262, 1.476], [2.087, 2.087, 1.476], [-2.087, 2.087, 1.476], [-6.262, 4.174, 2.952], [2.087, 4.174, 2.952], [-2.087, 4.174, 2.952], [0.0, 4.174, 4.428], [-4.174, 4.174, 4.428], [0.0, 0.0, 4.428], [-4.151, 2.079, 5.932], [-4.194, 6.261, 5.922], [-0.006, 2.095, 5.916], [2.058, 2.092, 7.376], [-2.06, 2.136, 7.401], [-2.09, 6.222, 7.338], [-6.232, 4.133, 8.818], [2.088, 4.196, 8.867], [-2.111, 4.206, 8.916], [-4.147, 8.064, 10.204], [0.019, 4.434, 10.303], [-4.228, 4.062, 10.381], [-4.23, 6.109, 11.254], [-1.572, 2.136, 11.587], [0.66, 1.074, 11.739], [0.043, 2.474, 11.864], [-0.462, 6.29, 12.034], [-2.666, 2.417, 12.73], [-4.619, 6.237, 12.795], [2.705, 3.18, 12.83], [-2.494, 3.891, 13.058], [0.101, 3.015, 13.321], [-5.133, 4.888, 13.331], [-3.343, 6.585, 13.59], [-2.278, 1.455, 13.853], [-1.385, 6.896, 14.571], [1.756, 3.671, 14.628], [-3.449, 4.742, 14.661], [-0.362, 1.585, 14.776], [1.407, 1.936, 15.425], [-1.724, 5.171, 15.426], [-3.875, 3.018, 15.45], [3.4, 4.086, 15.572], [-6.473, 3.558, 16.049], [-1.276, 2.559, 16.096], [-4.346, 5.615, 16.075], [0.855, 4.528, 16.069], [-6.053, 5.246, 16.946], [-0.855, 4.263, 16.945], [-3.991, 7.305, 16.987], [-2.98, 2.085, 16.947], [2.646, 2.761, 17.864], [-0.494, 5.946, 17.869], [0.589, 0.686, 17.835], [-2.573, 3.808, 17.8], [-5.181, 4.354, 18.416], [0.012, 3.327, 18.403], [-3.072, 6.404, 18.449], [-2.031, 1.19, 18.432], [-3.477, 4.696, 19.296], [1.718, 3.662, 19.296], [-1.388, 6.85, 19.33], [-0.327, 1.624, 19.298], [1.369, 1.973, 20.219], [-1.782, 5.134, 20.176], [3.422, 4.091, 20.154], [-3.856, 3.012, 20.207], [-4.374, 5.613, 20.745], [0.836, 4.576, 20.743], [-6.483, 3.575, 20.787], [-1.261, 2.524, 20.772], [-6.06, 5.26, 21.672], [-0.852, 4.219, 21.641], [-4.028, 7.331, 21.616], [-2.967, 2.1, 21.642], [2.65, 2.795, 22.545], [-0.491, 5.906, 22.547], [0.574, 0.663, 22.514], [-2.535, 3.795, 22.521], [-5.152, 4.33, 23.137], [0.062, 3.29, 23.108], [-3.103, 6.428, 23.061], [-2.067, 1.213, 23.091], [-3.426, 4.736, 23.98], [1.756, 3.698, 24.004], [-1.418, 6.786, 24.004], [-0.361, 1.582, 23.971]]}, "structure_relaxed_in_r2scan": {"lattice_angstrom": [[4.174, 4.174, 0.0], [-8.349, 4.174, 0.0], [4.333, -1.013, 41.137]], "species": ["O", "O", "O", "O", "O", "O", "O", "O", "Ru", "Ru", "Ru", "Ru", "O", "O", "O", "O", "O", "O", "P", "P", "O", "P", "O", "O", "In", "In", "In", "P", "P", "P", "In", "In", "In", "P", "P", "P", "In", "In", "In", "P", "P", "P", "In", "In", "In", "P", "P", "P", "In", "In", "In", "P", "P", "P", "In", "In", "In", "P", "P", "P", "In", "In", "In", "P", "P", "P", "In", "In", "In", "O", "O", "O", "P", "P", "P", "P", "O", "O", "O", "O", "O", "O", "Ru", "Ru", "Ru", "Ru", "O", "O", "O", "O", "O", "O", "O", "O", "Ru", "Ru", "Ru", "Ru", "O", "O", "O", "O", "O", "O", "O", "O", "Ru", "Ru", "Ru", "Ru", "O", "O", "O", "O", "O", "O", "O", "O", "Ru", "Ru", "Ru", "Ru", "O", "O", "O", "O", "O", "O", "O", "O", "Ru", "Ru", "Ru", "Ru"], "cartesian_positions_angstrom": [[-2.966, 2.975, -16.207], [-6.078, 6.117, -16.176], [-0.871, 5.095, -16.14], [-4.027, 8.22, -16.194], [-5.63, 3.551, -15.618], [-0.345, 2.476, -15.678], [1.733, 4.53, -15.614], [-3.484, 5.588, -15.597], [-2.02, 2.06, -14.853], [-3.154, 7.316, -14.815], [-5.203, 5.226, -14.777], [0.043, 4.139, -14.795], [-1.988, 3.883, -13.647], [-7.0, 4.91, -13.697], [-3.77, 2.117, -13.554], [-4.637, 6.767, -13.342], [-1.052, 1.301, -13.201], [0.774, 3.135, -13.186], [0.396, 1.68, -12.874], [-3.079, 3.247, -12.749], [-4.283, 4.432, -12.729], [-4.218, 5.977, -12.077], [-2.766, 6.257, -11.743], [0.603, 1.431, -11.375], [-2.858, 2.231, -10.334], [-6.078, 6.178, -10.246], [-1.445, 6.224, -10.052], [2.089, 4.237, -9.044], [-2.135, 4.132, -8.778], [-6.23, 4.166, -8.731], [-4.166, 4.199, -7.253], [4.117, 4.216, -7.445], [0.044, 4.1, -7.444], [-4.184, 6.331, -5.88], [0.002, 2.076, -5.892], [-4.168, 2.024, -5.898], [-2.087, 2.087, -4.428], [-2.087, 6.262, -4.428], [-6.262, 6.262, -4.428], [-2.087, 4.174, -2.952], [-6.262, 4.174, -2.952], [2.087, 4.174, -2.952], [4.174, 4.174, -1.476], [0.0, 4.174, -1.476], [-4.174, 4.174, -1.476], [0.0, 2.087, 0.0], [-4.174, 2.087, 0.0], [-4.174, 6.262, 0.0], [-2.087, 6.262, 1.476], [2.087, 2.087, 1.476], [-2.087, 2.087, 1.476], [-6.262, 4.174, 2.952], [2.087, 4.174, 2.952], [-2.087, 4.174, 2.952], [0.0, 4.174, 4.428], [-4.174, 4.174, 4.428], [0.0, 0.0, 4.428], [-4.152, 2.078, 5.922], [-4.192, 6.262, 5.918], [-0.009, 2.096, 5.906], [2.056, 2.09, 7.376], [-2.062, 2.151, 7.406], [-2.087, 6.212, 7.349], [-6.226, 4.132, 8.81], [2.085, 4.204, 8.854], [-2.137, 4.207, 8.946], [-4.151, 8.065, 10.185], [0.023, 4.459, 10.32], [-4.261, 4.086, 10.453], [-4.225, 6.16, 11.242], [-1.577, 2.106, 11.598], [0.678, 1.099, 11.631], [0.032, 2.47, 11.854], [-0.457, 6.292, 12.058], [-2.647, 2.405, 12.764], [-4.603, 6.27, 12.802], [2.729, 3.216, 12.866], [-2.474, 3.874, 13.092], [0.14, 2.959, 13.304], [-5.114, 4.905, 13.269], [-3.328, 6.59, 13.589], [-2.28, 1.453, 13.885], [-1.363, 6.845, 14.672], [1.758, 3.666, 14.711], [-3.434, 4.733, 14.727], [-0.335, 1.609, 14.847], [1.442, 1.947, 15.516], [-1.726, 5.11, 15.509], [-3.852, 3.025, 15.523], [3.42, 4.086, 15.594], [-6.439, 3.539, 16.105], [-1.251, 2.532, 16.175], [-4.331, 5.615, 16.118], [0.843, 4.545, 16.122], [-6.03, 5.228, 17.01], [-0.846, 4.226, 17.037], [-3.964, 7.307, 17.018], [-2.97, 2.112, 17.012], [2.666, 2.77, 17.899], [-0.495, 5.936, 17.914], [0.59, 0.683, 17.875], [-2.574, 3.827, 17.887], [-5.172, 4.347, 18.481], [0.04, 3.306, 18.476], [-3.084, 6.428, 18.488], [-2.05, 1.213, 18.456], [-3.47, 4.723, 19.38], [1.759, 3.676, 19.35], [-1.383, 6.823, 19.386], [-0.331, 1.584, 19.338], [1.376, 1.965, 20.238], [-1.75, 5.098, 20.249], [3.474, 4.052, 20.232], [-3.833, 3.006, 20.255], [-4.37, 5.628, 20.833], [0.869, 4.566, 20.814], [-6.452, 3.54, 20.832], [-1.216, 2.473, 20.816], [-6.087, 5.256, 21.716], [-0.841, 4.185, 21.695], [-4.0, 7.351, 21.707], [-2.929, 2.099, 21.698], [2.649, 2.787, 22.601], [-0.468, 5.896, 22.584], [0.553, 0.702, 22.614], [-2.548, 3.805, 22.59], [-5.165, 4.334, 23.167], [0.052, 3.298, 23.174], [-3.08, 6.43, 23.147], [-2.056, 1.215, 23.179], [-3.435, 4.715, 24.021], [1.759, 3.679, 24.068], [-1.371, 6.788, 24.035], [-0.35, 1.598, 24.071]]}}, {"contact_face": "(100)", "contact_strains_percent": [4.2, 0.1], "area_angstrom2": 87.1, "formula": "In41O75P45Ru30", "electron_barrier_eV": -0.11, "hole_barrier_eV": 1.45, "interface_energy_J_per_m2": -1.98, "rough_electron_barriers_at_the_semiconductors_upper_and_lower_faces_from_the_field_in_its_middle_eV": [-0.21, -0.01], "k_mesh": [4, 4, 1], "largest_force_eV_per_angstrom": 0.032, "relaxation_settled": true, "thickest_mixed_layer_angstrom": 2.7, "contact_atoms": 105, "contact_atoms_over_3.6_angstrom_from_the_semiconductors": 50, "structure_from_the_learned_potential": {"lattice_angstrom": [[4.174, 8.349, 0.0], [-8.349, 4.174, 0.0], [-2.165, 6.364, 37.551]], "species": ["O", "O", "O", "O", "O", "O", "O", "O", "O", "O", "O", "O", "Ru", "Ru", "Ru", "Ru", "Ru", "Ru", "O", "O", "O", "O", "O", "O", "O", "O", "O", "P", "P", "O", "P", "O", "P", "P", "O", "O", "O", "In", "In", "In", "In", "In", "P", "P", "P", "P", "P", "In", "In", "In", "In", "In", "P", "P", "P", "P", "P", "In", "In", "In", "In", "In", "P", "P", "P", "P", "P", "In", "In", "In", "In", "In", "P", "P", "P", "P", "P", "In", "In", "In", "In", "In", "P", "P", "P", "P", "P", "In", "In", "In", "In", "In", "P", "P", "P", "P", "P", "In", "In", "In", "In", "In", "P", "P", "P", "P", "P", "In", "In", "In", "In", "In", "O", "O", "O", "P", "P", "P", "P", "O", "O", "P", "O", "O", "O", "O", "O", "O", "O", "O", "In", "Ru", "Ru", "Ru", "Ru", "Ru", "Ru", "O", "O", "O", "O", "O", "O", "O", "O", "O", "O", "O", "O", "Ru", "Ru", "Ru", "Ru", "Ru", "Ru", "O", "O", "O", "O", "O", "O", "O", "O", "O", "O", "O", "O", "Ru", "Ru", "Ru", "Ru", "Ru", "Ru", "O", "O", "O", "O", "O", "O", "O", "O", "O", "O", "O", "O", "Ru", "Ru", "Ru", "Ru", "Ru", "Ru"], "cartesian_positions_angstrom": [[-3.8, 2.557, -15.62], [-4.526, 8.142, -15.545], [-1.754, 6.762, -15.553], [-1.068, 1.087, -15.583], [-6.63, 3.903, -15.533], [1.021, 5.34, -15.51], [-4.262, 5.331, -15.277], [-1.423, 4.048, -15.248], [0.648, 8.12, -15.217], [-4.84, 10.883, -15.194], [-2.076, 9.482, -15.145], [-6.951, 6.668, -15.038], [1.693, 6.702, -14.39], [-3.167, 3.875, -14.413], [-3.846, 9.411, -14.325], [-0.51, 2.404, -14.354], [-1.075, 8.041, -14.283], [-5.919, 5.164, -14.273], [-2.09, 2.701, -13.421], [-4.874, 3.456, -13.294], [-2.989, 7.832, -13.175], [0.01, 6.601, -13.198], [-5.563, 9.654, -13.137], [-2.874, 5.35, -12.983], [-5.205, 6.525, -12.872], [-0.246, 9.302, -12.875], [3.086, 8.003, -12.698], [-0.143, 1.038, -12.645], [-3.673, 6.566, -12.59], [-7.016, 4.776, -12.505], [-0.49, 10.666, -12.232], [-3.536, 10.385, -12.042], [-5.042, 10.654, -12.014], [-0.134, 5.538, -11.966], [-3.526, 2.767, -11.292], [-0.388, 1.699, -11.259], [-3.747, 6.654, -11.024], [-6.066, 6.165, -10.711], [-2.103, 10.43, -10.392], [-1.787, 6.305, -10.193], [1.616, 6.228, -10.176], [-2.056, 2.107, -10.043], [-6.277, 8.202, -8.999], [-6.27, 4.206, -8.99], [-2.063, 8.424, -8.831], [2.011, 8.3, -8.756], [-2.02, 4.23, -8.72], [-0.049, 8.404, -7.271], [-4.216, 4.212, -7.413], [-4.209, 8.32, -7.457], [0.029, -0.018, -7.418], [0.084, 4.114, -7.334], [-4.184, 2.158, -5.888], [-4.184, 6.275, -5.924], [-4.176, 10.407, -5.958], [0.009, 2.035, -5.899], [0.015, 6.245, -5.909], [2.087, 6.262, -4.428], [-2.087, 2.087, -4.428], [-2.087, 6.262, -4.428], [-2.087, 10.436, -4.428], [-6.262, 6.262, -4.428], [2.087, 8.349, -2.952], [-2.087, 4.174, -2.952], [-2.087, 8.349, -2.952], [-6.262, 4.174, -2.952], [2.087, 4.174, -2.952], [-4.174, 8.349, -1.476], [0.0, 0.0, -1.476], [0.0, 4.174, -1.476], [0.0, 8.349, -1.476], [-4.174, 4.174, -1.476], [-4.174, 10.436, 0.0], [0.0, 2.087, 0.0], [0.0, 6.262, 0.0], [-4.174, 2.087, 0.0], [-4.174, 6.262, 0.0], [-2.087, 6.262, 1.476], [-2.087, 10.436, 1.476], [-6.262, 6.262, 1.476], [2.087, 6.262, 1.476], [-2.087, 2.087, 1.476], [-2.087, 8.349, 2.952], [-6.262, 4.174, 2.952], [2.087, 4.174, 2.952], [2.087, 8.349, 2.952], [-2.087, 4.174, 2.952], [0.0, 4.174, 4.428], [0.0, 8.349, 4.428], [-4.174, 4.174, 4.428], [-4.174, 8.349, 4.428], [0.0, 0.0, 4.428], [-0.048, 6.258, 5.915], [-4.211, 2.089, 5.93], [-4.134, 6.259, 5.914], [-4.154, 10.425, 5.935], [0.041, 2.097, 5.896], [-6.214, 6.232, 7.35], [2.056, 6.244, 7.324], [-2.07, 2.156, 7.292], [-2.097, 6.309, 7.448], [-2.094, 10.364, 7.466], [2.031, 4.14, 8.804], [-2.168, 4.162, 8.891], [2.124, 8.407, 8.683], [-2.176, 8.308, 9.044], [-6.347, 4.185, 8.901], [-0.054, 4.087, 10.25], [0.096, 8.453, 10.169], [-4.294, 4.146, 10.323], [-4.485, 8.699, 10.512], [4.017, 8.117, 10.356], [-0.659, 2.029, 11.047], [1.138, 6.821, 11.068], [-3.777, 5.721, 11.581], [-3.289, 10.496, 11.848], [0.776, 5.684, 12.052], [-4.554, 6.874, 12.344], [0.214, 9.902, 12.343], [-4.38, 3.026, 12.196], [-0.022, 0.702, 13.076], [-0.794, 1.892, 12.568], [2.006, 5.248, 12.846], [-0.301, 6.292, 13.025], [-2.359, 1.781, 12.987], [-3.275, 7.502, 13.087], [-5.471, 6.167, 13.412], [-0.317, 3.167, 13.308], [-3.716, 10.401, 13.408], [-0.497, 9.185, 13.499], [-2.209, 5.714, 13.698], [-4.497, 4.643, 14.654], [-2.634, 8.932, 14.499], [-7.389, 6.063, 14.608], [-5.497, 10.355, 14.546], [-2.001, 3.298, 14.697], [0.398, 7.507, 14.641], [-1.651, 7.293, 15.206], [-6.424, 4.575, 15.348], [-4.364, 8.778, 15.312], [-0.782, 1.798, 15.468], [-3.678, 3.172, 15.525], [1.202, 6.013, 15.467], [-1.243, 4.603, 15.892], [-1.93, 10.142, 15.802], [-6.752, 7.382, 15.818], [-3.972, 5.994, 15.877], [-4.716, 11.541, 15.816], [0.926, 8.776, 15.891], [-2.909, 11.622, 16.693], [-4.978, 7.506, 16.696], [2.696, 8.851, 16.76], [0.569, 4.668, 16.75], [-0.154, 10.194, 16.78], [-2.214, 6.088, 16.812], [-3.202, 7.584, 17.617], [-5.332, 3.344, 17.619], [-5.991, 8.942, 17.608], [-8.046, 4.744, 17.617], [-0.431, 6.158, 17.642], [-2.528, 1.954, 17.646], [-3.56, 10.332, 18.034], [-5.628, 6.166, 18.006], [2.013, 7.548, 18.051], [-0.094, 3.353, 18.026], [-0.79, 8.908, 18.063], [-2.864, 4.759, 18.064], [-2.554, 8.872, 18.938], [-4.648, 4.669, 18.897], [-5.335, 10.256, 18.918], [-7.409, 6.079, 18.886], [0.233, 7.464, 18.943], [-1.87, 3.271, 18.923], [-4.331, 8.783, 19.792], [-6.409, 4.63, 19.786], [1.237, 5.992, 19.807], [-0.835, 1.828, 19.787], [-1.55, 7.386, 19.809], [-3.659, 3.2, 19.82], [-1.894, 10.165, 20.252], [-3.982, 5.972, 20.184], [-4.679, 11.6, 20.185], [-6.769, 7.39, 20.174], [0.868, 8.798, 20.22], [-1.188, 4.576, 20.203], [-2.906, 11.687, 21.076], [-5.002, 7.448, 21.042], [2.659, 8.883, 21.08], [0.576, 4.655, 21.091], [-0.13, 10.233, 21.161], [-2.189, 6.039, 21.065]]}, "structure_relaxed_in_r2scan": {"lattice_angstrom": [[4.174, 8.349, 0.0], [-8.349, 4.174, 0.0], [-2.15, 6.393, 37.562]], "species": ["O", "O", "O", "O", "O", "O", "O", "O", "O", "O", "O", "O", "Ru", "Ru", "Ru", "Ru", "Ru", "Ru", "O", "O", "O", "O", "O", "O", "O", "O", "O", "P", "P", "O", "P", "O", "P", "P", "O", "O", "O", "In", "In", "In", "In", "In", "P", "P", "P", "P", "P", "In", "In", "In", "In", "In", "P", "P", "P", "P", "P", "In", "In", "In", "In", "In", "P", "P", "P", "P", "P", "In", "In", "In", "In", "In", "P", "P", "P", "P", "P", "In", "In", "In", "In", "In", "P", "P", "P", "P", "P", "In", "In", "In", "In", "In", "P", "P", "P", "P", "P", "In", "In", "In", "In", "In", "P", "P", "P", "P", "P", "In", "In", "In", "In", "In", "O", "O", "O", "P", "P", "P", "P", "O", "O", "P", "O", "O", "O", "O", "O", "O", "O", "O", "In", "Ru", "Ru", "Ru", "Ru", "Ru", "Ru", "O", "O", "O", "O", "O", "O", "O", "O", "O", "O", "O", "O", "Ru", "Ru", "Ru", "Ru", "Ru", "Ru", "O", "O", "O", "O", "O", "O", "O", "O", "O", "O", "O", "O", "Ru", "Ru", "Ru", "Ru", "Ru", "Ru", "O", "O", "O", "O", "O", "O", "O", "O", "O", "O", "O", "O", "Ru", "Ru", "Ru", "Ru", "Ru", "Ru"], "cartesian_positions_angstrom": [[-3.813, 2.518, -15.63], [-4.554, 8.118, -15.57], [-1.772, 6.737, -15.564], [-1.102, 1.052, -15.593], [-6.649, 3.886, -15.564], [1.0, 5.327, -15.553], [-4.294, 5.296, -15.29], [-1.461, 4.03, -15.28], [0.643, 8.095, -15.244], [-4.86, 10.868, -15.239], [-2.095, 9.452, -15.182], [-6.962, 6.699, -15.063], [1.687, 6.672, -14.433], [-3.185, 3.836, -14.433], [-3.868, 9.394, -14.368], [-0.476, 2.338, -14.34], [-1.089, 8.02, -14.325], [-5.965, 5.159, -14.31], [-2.084, 2.656, -13.467], [-4.911, 3.424, -13.309], [-2.984, 7.816, -13.208], [-0.011, 6.598, -13.22], [-5.577, 9.654, -13.088], [-2.887, 5.334, -13.011], [-5.205, 6.538, -12.897], [-0.27, 9.287, -12.893], [3.143, 7.962, -12.66], [-0.095, 1.008, -12.62], [-3.671, 6.56, -12.617], [-6.967, 4.758, -12.379], [-0.519, 10.646, -12.244], [-3.537, 10.325, -11.964], [-5.03, 10.63, -11.985], [-0.168, 5.561, -11.993], [-3.539, 2.756, -11.318], [-0.395, 1.692, -11.247], [-3.743, 6.641, -11.045], [-6.045, 6.15, -10.754], [-2.085, 10.46, -10.362], [-1.777, 6.324, -10.198], [1.585, 6.213, -10.182], [-2.07, 2.116, -10.077], [-6.271, 8.174, -9.012], [-6.264, 4.244, -8.973], [-2.069, 8.438, -8.814], [2.004, 8.313, -8.77], [-2.021, 4.233, -8.734], [-0.039, 8.405, -7.274], [-4.206, 4.211, -7.41], [-4.22, 8.33, -7.456], [0.013, 0.0, -7.424], [0.091, 4.104, -7.355], [-4.182, 2.157, -5.873], [-4.182, 6.282, -5.912], [-4.178, 10.422, -5.944], [0.007, 2.043, -5.882], [0.014, 6.239, -5.906], [2.087, 6.262, -4.428], [-2.087, 2.087, -4.428], [-2.087, 6.262, -4.428], [-2.087, 10.436, -4.428], [-6.262, 6.262, -4.428], [2.087, 8.349, -2.952], [-2.087, 4.174, -2.952], [-2.087, 8.349, -2.952], [-6.262, 4.174, -2.952], [2.087, 4.174, -2.952], [-4.174, 8.349, -1.476], [0.0, 0.0, -1.476], [0.0, 4.174, -1.476], [0.0, 8.349, -1.476], [-4.174, 4.174, -1.476], [-4.174, 10.436, 0.0], [0.0, 2.087, 0.0], [0.0, 6.262, 0.0], [-4.174, 2.087, 0.0], [-4.174, 6.262, 0.0], [-2.087, 6.262, 1.476], [-2.087, 10.436, 1.476], [-6.262, 6.262, 1.476], [2.087, 6.262, 1.476], [-2.087, 2.087, 1.476], [-2.087, 8.349, 2.952], [-6.262, 4.174, 2.952], [2.087, 4.174, 2.952], [2.087, 8.349, 2.952], [-2.087, 4.174, 2.952], [0.0, 4.174, 4.428], [0.0, 8.349, 4.428], [-4.174, 4.174, 4.428], [-4.174, 8.349, 4.428], [0.0, 0.0, 4.428], [-0.048, 6.26, 5.906], [-4.204, 2.09, 5.914], [-4.142, 6.262, 5.91], [-4.154, 10.423, 5.93], [0.048, 2.098, 5.88], [-6.221, 6.226, 7.367], [2.05, 6.244, 7.338], [-2.057, 2.151, 7.286], [-2.099, 6.338, 7.452], [-2.081, 10.35, 7.464], [2.023, 4.142, 8.818], [-2.17, 4.168, 8.869], [2.15, 8.412, 8.687], [-2.192, 8.32, 9.064], [-6.353, 4.168, 8.892], [-0.078, 4.102, 10.271], [0.109, 8.441, 10.162], [-4.286, 4.167, 10.302], [-4.531, 8.749, 10.59], [4.032, 8.077, 10.393], [-0.683, 2.046, 11.017], [1.159, 6.823, 11.062], [-3.786, 5.76, 11.516], [-3.224, 10.51, 11.897], [0.782, 5.701, 12.056], [-4.542, 6.878, 12.341], [0.259, 9.882, 12.331], [-4.325, 2.994, 12.103], [0.008, 0.703, 13.021], [-0.788, 1.883, 12.542], [2.032, 5.238, 12.804], [-0.287, 6.303, 13.027], [-2.347, 1.719, 12.966], [-3.274, 7.498, 13.072], [-5.473, 6.167, 13.374], [-0.327, 3.157, 13.277], [-3.686, 10.444, 13.422], [-0.477, 9.209, 13.492], [-2.222, 5.69, 13.676], [-4.491, 4.659, 14.682], [-2.611, 8.915, 14.521], [-7.39, 6.065, 14.643], [-5.462, 10.307, 14.57], [-1.984, 3.307, 14.713], [0.394, 7.523, 14.685], [-1.629, 7.257, 15.215], [-6.423, 4.595, 15.392], [-4.354, 8.78, 15.355], [-0.808, 1.773, 15.464], [-3.674, 3.196, 15.552], [1.207, 5.999, 15.482], [-1.221, 4.598, 15.91], [-1.926, 10.144, 15.822], [-6.769, 7.391, 15.835], [-3.973, 6.011, 15.893], [-4.698, 11.53, 15.816], [0.863, 8.798, 15.924], [-2.914, 11.616, 16.694], [-4.988, 7.5, 16.718], [2.679, 8.838, 16.729], [0.56, 4.659, 16.777], [-0.17, 10.204, 16.796], [-2.209, 6.082, 16.812], [-3.196, 7.585, 17.624], [-5.334, 3.362, 17.63], [-5.99, 8.959, 17.624], [-8.073, 4.747, 17.609], [-0.426, 6.165, 17.655], [-2.524, 1.957, 17.65], [-3.564, 10.336, 18.017], [-5.639, 6.166, 17.994], [2.0, 7.545, 18.021], [-0.098, 3.348, 18.024], [-0.795, 8.922, 18.063], [-2.866, 4.759, 18.046], [-2.561, 8.873, 18.935], [-4.654, 4.676, 18.889], [-5.341, 10.262, 18.915], [-7.426, 6.066, 18.889], [0.23, 7.471, 18.944], [-1.874, 3.272, 18.916], [-4.339, 8.783, 19.798], [-6.422, 4.624, 19.796], [1.235, 5.995, 19.816], [-0.852, 1.816, 19.802], [-1.557, 7.39, 19.821], [-3.662, 3.201, 19.814], [-1.901, 10.166, 20.226], [-3.983, 5.974, 20.165], [-4.69, 11.598, 20.175], [-6.776, 7.382, 20.158], [0.861, 8.795, 20.213], [-1.194, 4.587, 20.18], [-2.913, 11.686, 21.078], [-5.0, 7.454, 21.037], [2.647, 8.881, 21.092], [0.576, 4.662, 21.08], [-0.131, 10.257, 21.13], [-2.196, 6.047, 21.066]]}}], "notes_on_the_results": {"notes": ["in cells 1 and 2 the two interfaces together are rich in the semiconductor's anions, as the search could choose among a face's endings and add atoms; a real contact with fewer to draw on could have another barrier", "at electron barriers under 0.09 eV the Fermi level is inside r²SCAN's own conduction band, whose electrons may hold the barrier up", "in all of its cells the two crystals have mixed, so the interface isn't abrupt: the barrier there is that of the mixed layer found, and not of the contact's own crystal and face, and the interface energy includes the heat of that reaction, as far as this thin cell and short search let it go", "the search could add or remove atoms at the chemical potentials given, as if from a reservoir, and the interface energy includes what that gained; had the two crystals been their only source, with pure elements left over, the same cells would give −0.83 J/m², or less if those elements reacted in turn"]}, "run_times": ["structure search with the learned potential PET-MAD, 7 runs (134 to 263 atoms): 478 to 1,059 s each on 16 vCPUs (AMD EPYC, Intel Xeon).", "r²SCAN relaxation in our DFT code, 2 runs (134 to 191 atoms): 223 to 385 s each on 16 vCPUs (AMD EPYC).", "r²SCAN single point in our DFT code (134 atoms): 606 s on 16 vCPUs (AMD EPYC).", "r²SCAN single point in our DFT code (191 atoms): 274 s on 16 vCPUs (AMD EPYC)."]}